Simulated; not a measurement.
{"formula": "Ru2VSi", "space_group": "Fm-3m", "property": "relaxed structure and ground state", "method": {"name": "PBE", "program": "dft", "in_general": "The crystal is relaxed with density functional theory in a plane-wave PAW code, using PBE, a GGA functional, with spin. DFT starts from a learned potential's guess (PET-MAD or PET-OMat) where that lies near the starting structure, and from the starting structure too where the guess goes far. A few collinear magnetic orders are tried wherever a moment survives, and the relaxation keeps the starting symmetry unless such an order lowers it. All this is at 0 K, for perfectly ordered crystals, without zero-point energy, spin–orbit coupling, a Hubbard U or long-range dispersion forces."}, "structure": {"cell": {"a": 5.932}, "sites": [["Ru", "8c", 0.25, 0.25, 0.25], ["V", "4a", 0, 0, 0], ["Si", "4b", 0.5, 0.5, 0.5]], "relaxed_in": "PBE", "starting_structure": "a calculated one from the Materials Project", "before_relaxation": {"space_group": "Fm-3m", "cell": {"a": 5.907}, "sites": [["Ru", "8c", 0.25, 0.25, 0.25], ["V", "4a", 0, 0, 0], ["Si", "4b", 0.5, 0.5, 0.5]]}}, "values": {"volume_Å3_per_atom": 13.05, "density_g_per_cm3": 8.94, "formation_energy_eV_per_atom": -0.554, "band_gap_eV": 0.0, "magnetic_order": "antiferromagnetic", "net_spin_moment_μB_per_formula_unit": 0.0, "largest_atomic_spin_moment_μB": 0.82}, "notes_on_the_results": {"notes": ["Relaxed Ru₂VSi: space group Fm-3m, 4 atoms in the primitive cell, 13.05 Å³ per atom, 8.94 g/cm³", "Neighbours: Ru has 4 V at 2.57 Å, 4 Si at 2.57 Å and 6 Ru at 2.97 Å. V has 8 Ru at 2.57 Å and 6 Si at 2.97 Å. Si has 8 Ru at 2.57 Å and 6 V at 2.97 Å.", "Formation energy: −0.554 eV per atom, from hcp Ru (space group P6_3/mmc), bcc V (space group Im-3m) and Si (space group Fd-3m).", "Magnetism: antiferromagnetic, with no net moment. Spins are opposed in 2/3 of the V–V pairs at 4.19 Å and in none at 5.93 Å. The spins form alternating (100) layers, 3.0 Å apart. The moments within atomic spheres, whose radii are about 0.4 of each atom's shortest bond and so grow with it, are V ±0.82 μB.", "This is the lowest state found from five collinear starts. On the structure relaxed from parallel spins, rougher runs with fewer k-points give the states these energies in meV per V, by the share of V–V pairs that are opposed: this order (2/3 at 4.20 Å and none at 5.94 Å), −8.8; parallel, 0; half at 4.20 Å and all at 5.94 Å, +4.9; 2/3 at 4.20 Å and 1/3 at 5.94 Å, +7.4. With each relaxed and with the full k-points, this state lies 10.3 meV per V below parallel spins. The list leaves out the state without moments, which lies at +66.", "Band gap (PBE): none, so it is a metal. The density of states at the Fermi level, averaged over about 0.1 eV, is 0.59 per eV per atom."]}, "run_times": {"this_calculation": ["The learned potential PET-OMat, first guess at the structure, which DFT may not use (4 atoms): 7 s on 4 vCPUs (Intel Xeon).", "PBE single point, 9 runs: from 4 s (4 atoms, 9×9×9 k-mesh, light settings) to 65 s (8 atoms, 2,048 k-points, spin-polarised) on 4 vCPUs, summing to 2.5 min.", "PBE relaxation, 2 runs (4 atoms, spin-polarised): 10 s (9×9×9 k-mesh, 5 steps) and 13 s (16×16×16 k-mesh, 4 steps) on 4 vCPUs (AMD EPYC).", "PBE relaxation (8 atoms, 2,048 k-points, spin-polarised, 7 steps): 16 s on 16 vCPUs (AMD EPYC).", "PBE single point with band energies (8 atoms, 2,048 k-points, bands at 207 k-points, spin-polarised): 9 s on 16 vCPUs (AMD EPYC).", "Together these used 18 vCPU-minutes."]}}